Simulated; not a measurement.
{"formula": "Sr5(BO3)3Cl", "space_group": "C222_1", "property": "electric field gradients and quadrupole couplings", "method": {"name": "r²SCAN", "program": "dft", "known_error": "In our tests on 74 crystals, 83 quadrupole couplings of various elements lay typically 10% from the measured ones, and within 25% four times in five, though small ones can be far off."}, "notes": ["The gradients are for atoms at rest. Vzz is the tensor's principal value of largest size. A coupling is the size of eQVzz/h, for the isotope's tabulated quadrupole moment Q (Stone, IAEA, INDC(NDS)-0833, 2021). A site's number counts its element's sites in the structure's order.", "The remaining notes are on the crystal's structure and ground state.", "The gap in r²SCAN is typically 20 to 30% too narrow, by our tests."], "caution": "Some of these results are doubtful; see the notes after them.", "values": {"sites": {"Sr1": {"Vzz_1e21_V_per_m2": -4.91, "asymmetry": 0.88, "isotope": "87Sr", "quadrupole_coupling_size_MHz": 36.2, "highest_NQR_line_MHz": 5.63}, "Sr2": {"Vzz_1e21_V_per_m2": -8.17, "asymmetry": 0.28, "isotope": "87Sr", "quadrupole_coupling_size_MHz": 60.2, "highest_NQR_line_MHz": 9.97}, "Sr3": {"Vzz_1e21_V_per_m2": -6.01, "asymmetry": 0.99, "isotope": "87Sr", "quadrupole_coupling_size_MHz": 44.3, "highest_NQR_line_MHz": 6.75}, "Sr4": {"Vzz_1e21_V_per_m2": -6.54, "asymmetry": 0.67, "isotope": "87Sr", "quadrupole_coupling_size_MHz": 48.2, "highest_NQR_line_MHz": 7.73}, "B1": {"Vzz_1e21_V_per_m2": 2.61, "asymmetry": 0.14, "isotope": "11B", "quadrupole_coupling_size_MHz": 2.56, "highest_NQR_line_MHz": 1.29}, "B2": {"Vzz_1e21_V_per_m2": 2.68, "asymmetry": 0.05, "isotope": "11B", "quadrupole_coupling_size_MHz": 2.64, "highest_NQR_line_MHz": 1.32}, "O1": {"Vzz_1e21_V_per_m2": -5.92, "asymmetry": 0.54, "isotope": "17O", "quadrupole_coupling_size_MHz": 3.67, "highest_NQR_line_MHz": 1.05}, "O2": {"Vzz_1e21_V_per_m2": -5.24, "asymmetry": 0.76, "isotope": "17O", "quadrupole_coupling_size_MHz": 3.24, "highest_NQR_line_MHz": 0.892}, "O3": {"Vzz_1e21_V_per_m2": -6.08, "asymmetry": 0.61, "isotope": "17O", "quadrupole_coupling_size_MHz": 3.77, "highest_NQR_line_MHz": 1.06}, "O4": {"Vzz_1e21_V_per_m2": -5.27, "asymmetry": 0.7, "isotope": "17O", "quadrupole_coupling_size_MHz": 3.26, "highest_NQR_line_MHz": 0.907}, "O5": {"Vzz_1e21_V_per_m2": -5.79, "asymmetry": 0.54, "isotope": "17O", "quadrupole_coupling_size_MHz": 3.58, "highest_NQR_line_MHz": 1.02}, "Cl": {"Vzz_1e21_V_per_m2": -1.98, "asymmetry": 0.61, "Vzz_axis": "at 74° to its shortest bond (to Sr)", "isotope": "35Cl", "quadrupole_coupling_size_MHz": 3.92, "highest_NQR_line_MHz": 2.08}}}, "structure": {"cell": {"a": 10.015, "b": 14.205, "c": 7.429}, "sites": [["Sr", "4a", 0.2391, 0, 0], ["Sr", "4b", 0, 0.3655, 0.25], ["Sr", "4b", 0, 0.6378, 0.25], ["Sr", "8c", 0.1333, 0.1284, 0.5633], ["B", "4a", 0.6298, 0, 0], ["B", "8c", 0.1971, 0.212, 0.971], ["O", "4a", 0.4909, 0, 0], ["O", "8c", 0.1178, 0.1471, 0.8852], ["O", "8c", 0.1459, 0.2994, 0.0135], ["O", "8c", 0.1703, 0.3097, 0.5105], ["O", "8c", 0.1957, 0.4997, 0.1624], ["Cl", "4b", 0, 0.0528, 0.25]], "relaxed_in": "r²SCAN", "starting_structure": "a measured one from the Crystallography Open Database"}, "ground_state": {"method": "r²SCAN", "program": "dft", "energy_above_hull_meV_per_atom": 0, "magnetic_order": "none"}, "notes_on_the_results": {"notes": ["By Löwdin's projections, Cl's p orbital along the axis of Vzz holds 1.82 electrons, and the two across it 1.80 each on average. These counts move charge from anions to cations, so they compare only between sites with like neighbours, and to about 0.03 electron. In our tests an imbalance of under 0.2 electron followed the gradient poorly.", "Where the asymmetry is near 1, Vzz's sign and axis say little."]}, "run_times": {"this_property": ["r²SCAN single point with electric field gradients (36 atoms, 72 k-points): 19 s on 16 vCPUs (AMD EPYC).", "r²SCAN single point (36 atoms, 72 k-points): 23 s on 16 vCPUs (AMD EPYC).", "Together these used 11 vCPU-minutes."]}}